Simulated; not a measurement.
{"material": "amorphous SiO₂/largely crystalline HfO₂ with an oxide layer of 75% Ti and 25% V", "family": "dipole layers between amorphous silica and largely crystalline hafnia", "design": {"dopant": "V", "codopant": "Ti", "share": 75}, "added_cations_1e14_per_cm2": {"Ti": 5.44, "V": 1.81}, "method": "Learned potentials made this structure. NEP89 quenched the two films, and PET-MAD relaxed them, and then, with every mass set to 25 u, melted the middle of the stack at 5000 K, held it at 3200 K for 4.5 ps, cooled it to 1400 K in 9 ps and then to 100 K, and relaxed it. r²SCAN at 500 eV (PAW, Γ point, dipole correction) then relaxed it for up to 12 steps, towards 0.12 eV/Å. Atoms tagged 0 stayed where the potentials put them, and those tagged 2 moved as one body. The undoped stacks' and crystalline oxides' values were calculated beforehand in the DFT code, with the same PAW files. A threshold shift is the vacuum step of a blank, which is the same stack with a layer of HfO₂, less this stack's.", "check_against_measurements": "This method missed its check: for six elements, differences between mean shifts were 0.32 V off, where 0.25 was allowed and predicting no change gives 0.44. That supports a large change's direction, and not its size. The other quantities are unchecked. Measured with Ti alone, in other stacks: about +0.25 V for 1 nm of its oxide (Maeng et al., Applied Physics Letters 96, 082905, 2010). No measured shift was compared for V.", "limits": "There is no silicon channel, gate metal or fixed charge, and the layer was put at the interface by hand. The potentials have no explicit long-range electrostatics. PET-MAD's energies favour large dipoles more than r²SCAN's do, so it probably exaggerates differences between layers. The slab's free faces can set its gap. The melt's height is fixed by an assumed volume for each oxide, which the added thickness mostly repeats.", "note": "This is one small glass. Its step scatters from glass to glass by 0.6 to 1.2 V, depending on the layer, so only the mean of many is a prediction. A state's shares are as the DFT code divides it among the atoms, and another division would give other shares.", "zero_of_the_shifts": "The blank only adds HfO₂ to HfO₂, which should shift nothing, yet its vacuum step lies 0.26 ± 0.05 V from that of the stack with no layer, for an unknown cause. So the zero of these shifts is unsure by about that much, and those from the blank were mostly more negative than the measured ones. This layer's mean shift is negative from the blank and positive from the stack with no layer, so the calculation doesn't show which way it moves a threshold.", "threshold_shift_of_all_cells_V": {"mean": -0.18, "standard_error": 0.066, "cells": 126, "mean_from_the_stack_with_no_layer": 0.095}, "r2SCAN": {"vacuum_step_hafnia_less_silica_eV": -0.577, "slab_gap_eV": 1.811, "highest_filled_state_shares": {"Si": 0.0, "O": 0.95, "Hf": 0.05, "Ti": 0.0, "V": 0.0}, "lowest_empty_state_shares": {"Si": 0.01, "O": 0.26, "Hf": 0.0, "Ti": 0.08, "V": 0.65}, "threshold_shift_V": -1.289, "largest_force_left_eV_per_angstrom": 0.096, "dopants": {"Ti": {"effective_coordination_number": 4.14, "oxygen_bond_angstrom": 1.854, "share_of_its_oxygens_on_Si": 0.39, "share_of_its_oxygens_on_Hf": 0.35}, "V": {"effective_coordination_number": 3.73, "oxygen_bond_angstrom": 1.715, "share_of_its_oxygens_on_Si": 0.38, "share_of_its_oxygens_on_Hf": 0.12}}, "Si_O_Si_bridges": 40, "oxygens_on_one_Si": 16, "O_O_bonds": 0}, "structure_from_the_learned_potentials": {"cell_angstrom": [10.5, 10.5, 29.0], "elements": "Si O O O O Si O Si O O O O O O O O Si O O O O Si Si O Si Si Si Si O O O O O O O O O Si O O O Si Si O O O Si O Si Si Si Si O O Si O O O O O O O Si Si O O Si Si O Si O O O O O O O Hf O O O O O O Hf Hf Hf Hf Hf Hf Hf O O Hf Hf Hf Hf Hf Hf Hf Hf Hf Hf O O O O O Hf O O O Hf O O Hf O O O O O O O O O O O O O Hf O O Hf O O O O O Hf O O O O O O O O O O O O Ti Ti O V O O Ti O O O Ti O O O O V Ti Ti", "tags": "0000011001100101111111111000100010000001101111100111010010010100111111102211121211121211122221211111122122122111212211122212221222112222111221121111111111111111111111111", "positions_angstrom": [[9.438, 1.567, 7.251], [3.667, 6.087, 7.41], [10.252, 8.343, 5.631], [7.912, 2.169, 7.404], [0.241, 3.894, 8.532], [0.338, 9.056, 11.582], [5.743, 2.536, 13.846], [0.986, 3.529, 7.159], [6.335, 0.138, 7.166], [9.327, 1.101, 13.707], [7.835, 0.743, 11.136], [3.45, 8.221, 8.934], [4.907, 9.695, 5.274], [1.402, 2.203, 10.7], [9.073, 8.654, 8.13], [1.192, 4.131, 12.536], [1.196, 5.619, 11.948], [5.291, 1.111, 11.67], [0.915, 5.532, 10.371], [8.492, 4.483, 13.005], [5.146, 7.76, 11.631], [6.254, 7.016, 10.674], [4.592, 1.835, 12.953], [1.592, 10.288, 15.046], [10.153, 4.965, 9.556], [6.342, 1.71, 7.521], [2.511, 9.424, 8.344], [1.383, 8.343, 5.834], [10.407, 3.468, 15.318], [2.467, 2.821, 7.281], [5.47, 8.047, 7.214], [5.261, 2.635, 6.705], [6.142, 9.504, 16.036], [9.355, 0.16, 6.47], [1.267, 4.969, 6.485], [10.402, 2.577, 6.395], [9.43, 6.233, 8.871], [3.481, 10.419, 5.686], [10.253, 1.352, 8.645], [1.845, 10.397, 9.421], [5.444, 6.529, 9.341], [2.72, 5.62, 6.164], [6.353, 2.71, 15.35], [9.044, 4.243, 10.48], [6.09, 1.72, 9.164], [3.818, 0.797, 13.94], [1.842, 2.696, 12.211], [7.583, 8.795, 5.885], [6.082, 9.27, 6.35], [6.514, 1.656, 10.736], [5.073, 9.934, 17.186], [9.049, 7.711, 9.42], [2.229, 6.995, 5.4], [7.322, 10.006, 13.474], [9.071, 9.065, 6.541], [2.196, 9.582, 5.115], [7.475, 1.539, 15.637], [1.453, 8.596, 7.44], [3.56, 4.339, 5.498], [7.596, 7.859, 10.176], [3.37, 10.364, 7.326], [10.287, 8.139, 10.376], [4.518, 7.212, 8.223], [3.714, 2.834, 6.184], [1.884, 8.801, 11.982], [2.695, 6.225, 12.071], [2.919, 0.724, 15.287], [7.814, 4.386, 11.525], [5.122, 5.448, 13.876], [0.715, 0.966, 9.905], [3.459, 2.815, 12.324], [3.457, 1.497, 5.254], [0.25, 9.802, 21.858], [3.754, 2.028, 22.066], [9.064, 9.276, 15.813], [3.658, 6.405, 18.156], [6.952, 4.246, 15.453], [7.253, 0.556, 23.447], [5.472, 5.665, 19.835], [7.249, 9.802, 21.86], [4.323, 8.699, 17.912], [3.689, 1.2, 19.052], [2.159, 1.998, 16.035], [5.501, 6.963, 23.878], [7.298, 4.506, 19.726], [3.752, 0.554, 23.446], [9.26, 2.113, 18.349], [7.164, 9.674, 19.707], [0.453, 9.534, 16.499], [2.001, 8.393, 22.343], [9.002, 3.146, 22.362], [9.0, 4.52, 23.832], [2.003, 1.706, 23.882], [8.95, 7.138, 18.638], [5.502, 8.393, 22.342], [0.203, 9.953, 19.741], [2.096, 1.978, 18.327], [5.223, 2.297, 18.451], [2.343, 7.935, 18.573], [3.529, 4.907, 19.736], [5.667, 7.08, 18.438], [7.251, 5.812, 23.457], [3.751, 5.813, 23.456], [5.978, 0.275, 18.299], [9.001, 6.962, 23.878], [5.5, 9.767, 23.81], [5.702, 8.362, 20.159], [1.999, 4.52, 23.831], [5.503, 3.144, 22.363], [6.916, 5.715, 11.359], [1.837, 6.118, 19.746], [8.748, 0.366, 19.12], [0.251, 5.812, 23.456], [10.403, 5.86, 17.929], [3.75, 4.552, 21.877], [0.252, 0.556, 23.446], [7.388, 2.96, 18.308], [5.613, 3.222, 20.212], [0.406, 3.493, 17.944], [0.25, 4.554, 21.876], [5.501, 4.521, 23.831], [7.252, 4.554, 21.876], [1.851, 8.81, 20.257], [0.252, 2.031, 22.067], [9.004, 9.765, 23.811], [2.0, 6.962, 23.876], [9.668, 9.073, 12.738], [3.752, 7.276, 22.061], [0.25, 7.276, 22.059], [9.002, 8.391, 22.343], [9.017, 5.839, 20.122], [3.599, 3.604, 18.242], [2.003, 3.145, 22.362], [9.002, 1.705, 23.884], [7.251, 7.275, 22.06], [7.254, 2.03, 22.068], [9.123, 3.32, 20.116], [1.967, 7.923, 16.542], [0.286, 4.734, 19.735], [5.504, 1.705, 23.885], [2.003, 9.767, 23.811], [1.604, 10.243, 18.045], [8.965, 8.598, 20.223], [3.747, 9.801, 21.858], [7.489, 6.793, 14.221], [2.194, 5.338, 15.862], [1.959, 3.487, 20.182], [10.477, 0.117, 11.098], [1.295, 1.757, 13.388], [10.16, 1.051, 16.647], [3.89, 0.186, 16.436], [7.628, 10.227, 15.315], [3.43, 7.777, 12.46], [9.888, 5.965, 15.407], [8.668, 0.066, 12.586], [3.457, 7.651, 14.275], [7.358, 5.86, 18.156], [0.493, 4.891, 16.408], [0.057, 8.416, 18.255], [5.237, 2.553, 16.467], [0.472, 1.42, 19.445], [3.284, 6.781, 15.886], [6.843, 3.146, 11.257], [7.35, 8.37, 18.187], [5.274, 6.602, 16.246], [0.028, 6.467, 12.701], [6.222, 5.787, 14.956], [9.115, 6.0, 13.81], [0.365, 1.828, 15.0]]}, "structure_after_r2SCAN": {"cell_angstrom": [10.5, 10.5, 29.0], "elements": "Si O O O O Si O Si O O O O O O O O Si O O O O Si Si O Si Si Si Si O O O O O O O O O Si O O O Si Si O O O Si O Si Si Si Si O O Si O O O O O O O Si Si O O Si Si O Si O O O O O O O Hf O O O O O O Hf Hf Hf Hf Hf Hf Hf O O Hf Hf Hf Hf Hf Hf Hf Hf Hf Hf O O O O O Hf O O O Hf O O Hf O O O O O O O O O O O O O Hf O O Hf O O O O O Hf O O O O O O O O O O O O Ti Ti O V O O Ti O O O Ti O O O O V Ti Ti", "tags": "0000011001100101111111111000100010000001101111100111010010010100111111102211121211121211122221211111122122122111212211122212221222112222111221121111111111111111111111111", "positions_angstrom": [[9.438, 1.567, 7.251], [3.667, 6.087, 7.41], [10.252, 8.343, 5.631], [7.912, 2.169, 7.404], [0.241, 3.894, 8.532], [0.351, 9.028, 11.558], [5.709, 2.294, 13.733], [0.986, 3.529, 7.159], [6.335, 0.138, 7.166], [9.212, 1.079, 13.519], [7.78, 0.626, 10.995], [3.45, 8.221, 8.934], [4.907, 9.695, 5.274], [1.367, 2.211, 10.652], [9.073, 8.654, 8.13], [1.219, 4.107, 12.526], [1.206, 5.591, 11.922], [5.22, 0.991, 11.541], [0.896, 5.496, 10.357], [8.503, 4.43, 12.943], [5.173, 7.718, 11.632], [6.264, 6.979, 10.665], [4.52, 1.668, 12.847], [1.444, 10.083, 14.832], [10.13, 4.951, 9.544], [6.342, 1.71, 7.521], [2.511, 9.424, 8.344], [1.383, 8.343, 5.834], [10.213, 3.297, 15.161], [2.467, 2.821, 7.281], [5.47, 8.047, 7.214], [5.261, 2.635, 6.705], [5.917, 9.243, 15.813], [9.355, 0.16, 6.47], [1.267, 4.969, 6.485], [10.402, 2.577, 6.395], [9.43, 6.233, 8.871], [3.481, 10.419, 5.686], [10.253, 1.352, 8.645], [1.85, 10.395, 9.42], [5.451, 6.522, 9.327], [2.72, 5.62, 6.164], [6.268, 2.473, 15.248], [9.011, 4.19, 10.419], [6.052, 1.74, 9.135], [3.705, 0.606, 13.775], [1.816, 2.658, 12.167], [7.583, 8.795, 5.885], [6.082, 9.27, 6.35], [6.475, 1.589, 10.69], [4.862, 9.669, 16.975], [9.053, 7.705, 9.415], [2.229, 6.995, 5.4], [7.259, 9.877, 13.322], [9.071, 9.065, 6.541], [2.196, 9.582, 5.115], [7.378, 1.288, 15.55], [1.453, 8.596, 7.44], [3.56, 4.339, 5.498], [7.61, 7.831, 10.191], [3.37, 10.364, 7.326], [10.308, 8.12, 10.344], [4.518, 7.212, 8.223], [3.714, 2.834, 6.184], [1.892, 8.779, 11.954], [2.713, 6.192, 11.981], [2.756, 0.531, 15.094], [7.797, 4.315, 11.48], [5.116, 5.212, 13.682], [0.706, 0.951, 9.892], [3.431, 2.724, 12.278], [3.457, 1.497, 5.254], [0.044, 9.531, 21.646], [3.548, 1.757, 21.854], [8.896, 9.035, 15.636], [3.457, 6.13, 17.948], [6.867, 4.006, 15.341], [7.047, 0.285, 23.235], [5.28, 5.398, 19.622], [7.043, 9.531, 21.648], [4.122, 8.406, 17.657], [3.469, 0.937, 18.89], [2.0, 1.796, 15.857], [5.295, 6.692, 23.666], [7.103, 4.245, 19.518], [3.546, 0.283, 23.233], [9.055, 1.852, 18.137], [6.97, 9.403, 19.494], [0.308, 9.306, 16.284], [1.795, 8.122, 22.13], [8.796, 2.875, 22.15], [8.794, 4.249, 23.62], [1.797, 1.435, 23.67], [8.77, 6.879, 18.434], [5.296, 8.122, 22.13], [-0.007, 9.694, 19.538], [1.887, 1.716, 18.161], [5.007, 2.022, 18.264], [2.112, 7.641, 18.384], [3.352, 4.622, 19.536], [5.483, 6.82, 18.241], [7.045, 5.541, 23.245], [3.545, 5.542, 23.244], [5.756, -0.002, 18.1], [8.795, 6.691, 23.666], [5.294, 9.496, 23.597], [5.502, 8.1, 19.93], [1.793, 4.249, 23.619], [5.297, 2.874, 22.151], [6.912, 5.65, 11.31], [1.66, 5.833, 19.579], [8.539, 0.095, 18.856], [0.045, 5.541, 23.243], [10.278, 5.62, 17.765], [3.544, 4.282, 21.665], [0.046, 0.285, 23.234], [7.18, 2.696, 18.128], [5.389, 2.966, 20.003], [0.223, 3.246, 17.752], [0.044, 4.283, 21.664], [5.295, 4.25, 23.619], [7.046, 4.284, 21.664], [1.645, 8.546, 20.038], [0.046, 1.76, 21.855], [8.798, 9.494, 23.598], [1.794, 6.691, 23.664], [9.66, 9.027, 12.696], [3.546, 7.005, 21.849], [0.044, 7.005, 21.847], [8.796, 8.12, 22.131], [8.83, 5.58, 19.916], [3.402, 3.334, 18.03], [1.797, 2.874, 22.15], [8.796, 1.434, 23.672], [7.045, 7.004, 21.848], [7.048, 1.759, 21.856], [8.928, 3.052, 19.902], [1.795, 7.669, 16.342], [0.098, 4.462, 19.553], [5.298, 1.434, 23.673], [1.797, 9.496, 23.599], [1.4, 9.998, 17.842], [8.771, 8.339, 20.005], [3.541, 9.53, 21.646], [7.395, 6.652, 14.181], [2.071, 5.095, 15.661], [1.762, 3.199, 19.972], [10.455, 0.081, 11.061], [1.222, 1.664, 13.269], [10.026, 0.824, 16.435], [3.69, -0.027, 16.268], [7.444, 9.968, 15.185], [3.436, 7.738, 12.418], [9.809, 5.838, 15.305], [8.607, -0.026, 12.455], [3.449, 7.511, 14.202], [7.184, 5.597, 17.961], [0.371, 4.658, 16.255], [-0.132, 8.168, 18.03], [5.082, 2.306, 16.286], [0.244, 1.156, 19.248], [3.157, 6.536, 15.76], [6.844, 3.048, 11.274], [7.164, 8.112, 17.971], [5.129, 6.294, 16.086], [0.054, 6.452, 12.671], [6.16, 5.552, 14.822], [9.069, 5.973, 13.718], [0.208, 1.667, 14.839]]}, "run_times": ["melt and quench of 2 cells with the learned potential PET-MAD, 64 runs (169 atoms): 1,965 to 6,290 s each on 4 vCPUs (AMD EPYC, Intel Xeon).", "r²SCAN relaxation, 128 runs (169 atoms): 113 to 1,026 s each on 16 vCPUs (AMD EPYC, Intel Xeon).", "HSE06 single point, 4 runs (169 atoms): 698 to 1,092 s each on 16 vCPUs (AMD EPYC, Intel Xeon)."]}